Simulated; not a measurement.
{"formula": "NiGe3P4", "space_group": "I-42m", "property": "phonon spectrum", "method": {"name": "harmonic phonons by finite displacements in r²SCAN", "program": "The DFT code for the forces and phonopy 4.13 for the interpolation, with our own scripts for the force constants and sums", "known_error": "In our tests on crystals that r²SCAN makes metals without moments, the entropy at 298 K was typically 2% from the measured one and at worst 13% too low (13 crystals), the highest optical frequency at Γ, without any longitudinal shift, typically 4% and at worst 14% (14), and the zone's boundary wasn't tested."}, "notes": ["The force constants are from frozen waves at 4 distinct wavevectors, on a superlattice that is at least 10 Å across.", "The electrons are smeared by 0.15 eV, which weakens any anomaly that comes from the Fermi surface.", "The sums over the modes are given whether or not the crystal survives to each temperature, and leave out anharmonicity, thermal expansion and the electrons' part.", "The k-points can move a metal's low modes far: in our tests a denser mesh raised one by half in one metal, and made a large imaginary one real in another.", "An instability that the Fermi surface causes between the calculated wavevectors could be missed, as could a weak one to a uniform strain.", "The Debye temperature is that of a Debye spectrum with the same mean frequency, and can lie far from the usual one, which rests on the sound waves.", "The dispersion's lines are in the reciprocal axes of the conventional cell, and run from Γ up to the wave that doubles the primitive cell. A point with * is interpolated, which is least sure for the lowest branches, and can make a real mode imaginary.", "Wavevectors q are in the reciprocal axes of the conventional cell."], "caution": "Some of these results are doubtful; see the notes after them.", "structure": {"cell": {"a": 5.316, "c": 10.658}, "sites": [["Ni", "2a", 0, 0, 0], ["Ge", "2b", 0, 0, 0.5], ["Ge", "4d", 0, 0.5, 0.25], ["P", "8i", 0.2336, 0.2336, 0.1154]], "relaxed_in": "r²SCAN", "starting_structure": "a calculated one from the Alexandria database"}, "values": {"has_imaginary_modes": false, "highest_frequency_cm-1": 421, "optical_frequencies_at_gamma_cm-1": [117, 117, 138, 156, 157, 157, 223, 223, 242, 311, 344, 346, 346, 362, 362, 379, 382, 386, 386, 394, 394], "frequencies_at_zone_boundary_cm-1": {"q = (1/2, 1/2, 0)": [85, 86, 89, 95, 99, 104, 141, 148, 198, 203, 234, 235, 337, 346, 354, 354, 360, 365, 373, 381, 381, 399, 401, 405], "q = (0, 0, 1)": [92, 92, 97, 97, 116, 121, 121, 129, 167, 175, 242, 242, 344, 351, 351, 356, 356, 361, 363, 380, 391, 391, 391, 421], "q = (1/2, 0, 1/2)": [100, 102, 117, 118, 126, 134, 157, 158, 176, 178, 217, 218, 323, 333, 348, 350, 366, 367, 369, 377, 380, 391, 395, 399]}, "dispersion_cm-1": {"(ζ, 0, 0)": {"ζ = 0": [0, 0, 0, 117, 117, 138, 156, 157, 157, 223, 223, 242, 311, 344, 346, 346, 362, 362, 379, 382, 386, 386, 394, 394], "ζ = 1/4*": [55, 62, 85, 123, 132, 133, 136, 156, 164, 217, 218, 233, 317, 331, 348, 357, 362, 363, 376, 379, 386, 386, 392, 393], "ζ = 1/2*": [98, 102, 108, 114, 140, 145, 148, 156, 167, 198, 202, 223, 323, 331, 349, 358, 359, 368, 369, 378, 378, 392, 394, 399], "ζ = 3/4*": [102, 102, 112, 114, 117, 122, 132, 138, 174, 181, 222, 235, 336, 344, 348, 354, 361, 364, 365, 379, 379, 392, 399, 412], "ζ = 1": [92, 92, 97, 97, 116, 121, 121, 129, 167, 175, 242, 242, 344, 351, 351, 356, 356, 361, 363, 380, 391, 391, 391, 421]}, "(ζ, ζ, 0)": {"ζ = 0": [0, 0, 0, 117, 117, 138, 156, 157, 157, 223, 223, 242, 311, 344, 346, 346, 362, 362, 379, 382, 386, 386, 394, 394], "ζ = 1/8*": [29, 41, 69, 118, 131, 133, 140, 156, 164, 221, 221, 238, 314, 335, 347, 355, 361, 363, 377, 380, 387, 388, 391, 394], "ζ = 1/4*": [57, 82, 112, 118, 120, 129, 138, 148, 158, 224, 225, 228, 325, 327, 351, 357, 365, 366, 374, 378, 383, 391, 391, 398], "ζ = 3/8*": [81, 94, 101, 105, 111, 115, 120, 160, 172, 218, 231, 231, 328, 341, 354, 357, 363, 369, 372, 378, 382, 394, 397, 403], "ζ = 1/2": [85, 86, 89, 95, 99, 104, 141, 148, 198, 203, 234, 235, 337, 346, 354, 354, 360, 365, 373, 381, 381, 399, 401, 405]}, "(0, 0, ζ)": {"ζ = 0": [0, 0, 0, 117, 117, 138, 156, 157, 157, 223, 223, 242, 311, 344, 346, 346, 362, 362, 379, 382, 386, 386, 394, 394], "ζ = 1/4*": [27, 27, 46, 117, 117, 135, 151, 151, 152, 226, 226, 238, 315, 346, 346, 347, 362, 362, 377, 382, 386, 387, 387, 403], "ζ = 1/2*": [53, 53, 91, 114, 114, 127, 138, 138, 143, 225, 234, 234, 325, 347, 347, 355, 361, 361, 373, 380, 387, 388, 388, 412], "ζ = 3/4*": [76, 76, 107, 107, 119, 126, 126, 131, 135, 202, 240, 240, 337, 349, 349, 359, 359, 361, 366, 380, 389, 390, 390, 419], "ζ = 1": [92, 92, 97, 97, 116, 121, 121, 129, 167, 175, 242, 242, 344, 351, 351, 356, 356, 361, 363, 380, 391, 391, 391, 421]}}, "density_of_states": {"bin_width_cm-1": 25, "percent_of_modes": [0, 1, 2, 6, 13, 10, 5, 2, 8, 3, 0, 0, 1, 10, 17, 19, 3]}, "mean_frequency_cm-1": 257, "mean_frequency_by_element_cm-1": {"Ni": 213, "Ge": 189, "P": 319}, "debye_temperature_of_the_mean_frequency_K": 493, "widest_gap_cm-1": 69, "branch_groups": [{"branches": 12, "range_cm-1": [0, 242], "kinetic_energy_percent": {"Ge": 61, "P": 20, "Ni": 19}}, {"branches": 12, "range_cm-1": [311, 421], "kinetic_energy_percent": {"P": 80, "Ge": 14}}], "zero_point_energy_meV_per_atom": 47.8, "vibrational_free_energy_meV_per_atom": {"50 K": 48, "100 K": 45, "200 K": 33, "298 K": 12, "600 K": -93, "1000 K": -291}, "vibrational_entropy_J_per_K_mol_atoms": {"50 K": 1.7, "100 K": 6.6, "200 K": 16.8, "298 K": 24.8, "600 K": 40.9, "1000 K": 53.4}, "isochoric_heat_capacity_J_per_K_mol_atoms": {"50 K": 4.1, "100 K": 10.5, "200 K": 18.5, "298 K": 21.6, "600 K": 24.0, "1000 K": 24.6}, "isochoric_specific_heat_at_298_K_J_per_g_K": 0.431, "mean_on_site_force_constant_N_per_m": {"Ni": 190, "Ge": 194, "P": 204}, "rms_displacement_along_one_axis_at_298_K_Å": {"Ni": 0.077, "Ge": 0.079, "P": 0.079}, "rms_displacement_along_one_axis_at_0_K_Å": {"Ni": 0.041, "Ge": 0.04, "P": 0.046}, "rms_displacement_by_axis_at_298_K_Å": {"Ni": {"c": 0.077, "perpendicular to c": 0.078}, "Ge": {"c": 0.078, "perpendicular to c": 0.079}, "P": {"c": 0.078, "perpendicular to c": 0.079}}}, "ground_state": {"method": "r²SCAN", "program": "dft", "energy_above_hull_meV_per_atom": 7, "magnetic_order": "none"}, "notes_on_the_results": {"notes": ["The zone's boundary is listed only where a wave doubles the cell. The softest mode there has 73% of its kinetic energy on Ge and 27% on P, and moves the atoms mostly perpendicular to c.", "It's calculated as a metal, without LO–TO splitting, so if the real crystal has a gap, the top of each band of modes may be too low.", "The remaining notes are on the crystal's structure and ground state.", "The ground state's bands, in r²SCAN, touch or overlap only slightly, and that functional can close a real gap."]}, "run_times": {"this_property": ["r²SCAN single point (8 atoms, 600 k-points): 22 s on 4 vCPUs (AMD EPYC).", "r²SCAN single point, 34 runs: from 20 s (8 atoms, 600 k-points) to 59 s (16 atoms, 300 k-points) on 16 vCPUs, summing to 19 min.", "phonopy, phonon spectrum and thermal properties from given force constants (8 atoms): 2 s on 4 vCPUs (AMD EPYC).", "phonopy, phonon density of states from given force constants (8 atoms): 2 s on 4 vCPUs (AMD EPYC).", "phonopy, phonon dispersion from given force constants (8 atoms): 1 s on 4 vCPUs (AMD EPYC).", "Together these used 5.1 vCPU-hours."]}}